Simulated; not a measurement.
{"material": "amorphous Be₀.₅Lu₀.₅O₀.₇₆N₀.₃₃ on Si", "family": "amorphous insulators on silicon, germanium and other cubic channels", "design": {"channel": "Si", "host": "Be", "guest": "Lu", "share": 0.5, "nitrogen": 0.3}, "what": "one periodic stack of amorphous Be₀.₅Lu₀.₅O₀.₇₆N₀.₃₃ and Si(001), with two interfaces", "formula": "Be33Lu33N25O61Si88", "method": "A stack is periodic, with two abrupt interfaces on Si(001), and has no native oxide, interlayer, hydrogen or fixed charge. The insulator has just enough extra anions to take the electrons of the faces' cut bonds. The insulator was melted and quenched between the faces by the learned potential PET-MAD, with every mass set to 25 u, under restraints that keep the channel whole, its back bonds free of anions, the anions apart and the film unpolarised. Then r²SCAN relaxed it for up to about eight steps at one k-point, with the channel's inner planes held, and lined up the two sides by the potentials at their atoms. The insulator's edges are medians over 6 cells of the glass alone, which PET-MAD quenched and r²SCAN relaxed. They are from PBE0 with 1/ε∞ of exact exchange, in one snapshot of PET-MAD's zero-point and 300 K vibrations. The channel's edges are HSE06's at r²SCAN's lattice, with the valence edge raised as spin–orbit coupling raises r²SCAN's. The code is our DFT code, but for the channel's lattice and spin–orbit shift and the glass's ε∞, which are VASP's.", "check_against_measurements": {"summary": "This method failed its check, against internal photoemission from one group on 12 channels and photoemission from seven groups on silicon. Between channels, a change in the insulator's conduction edge over the channel's valence edge was 0.68 eV off (root mean square), where 0.5 was allowed and predicting no change gives 0.70. A change of insulator was 0.69 eV off for electrons, against 0.64, and 0.87 for holes, against 0.92. Without silica, both were about twice as far off as predicting no change. Against internal photoemission, the conduction edges of insulators other than silica lay 0.5 eV too low on silicon, on average, and 0.5 eV too high on germanium. Barriers for holes were 0.7 eV too high on average, and Al₂O₃'s and HfO₂'s on silicon 0.9 to 2.3 eV too high. Nine of the alloy channels weren't compared, SiGe among them. The channel's gap, which the barrier for electrons subtracts, is unchecked, as are the density, the permittivity and the bonds.", "properties": {}}, "caveats": ["The potential feels no long-range field, and it sets where the ions near the interface end up, and so the interface's dipole. Melting eight pairs again in r²SCAN moved their mean barriers by up to 0.7 eV, and the standard errors leave that out.", "A stack has a gap if r²SCAN gives it over 0.3 eV at its one k-point. The others are averaged in, and the mean is unsound if they are the majority.", "By our own rule, a cell is partly crystallised if its cations' strongest Bragg peak is over half a perfect crystal's. Glassy ones have 0.15 to 0.4 of it, and some lie between.", "The hybrid's gaps of these glasses can miss those of real films by about 2 eV either way. Silica's is 9.9 eV against a measured 8.9 (Afanas'ev and Stesmans, 2000)."], "against_photoemission": "This very pair wasn't compared. In the check's LaLuO₃ on Si, the insulator's conduction edge over the channel's valence edge is 0.12 eV below one group's measured value, and the barrier for holes is 0.21 eV above what follows from that group's gap of the insulator. In the check's Lu₂O₃ on Si, the insulator's conduction edge over the channel's valence edge is 0.32 eV below one group's measured value, and the barrier for holes is 0.57 eV above what follows from that group's gap of the insulator. Nitrogen moves the valence edge, and this design may miss by another amount.", "this_stack": {"electron_barrier_ev": 1.421, "hole_barrier_ev": 1.952, "r2scan_gap_at_one_k_point_ev": 0.312}, "mean_of_all_stacks": {"electron_barrier_ev": 1.691, "hole_barrier_ev": 1.682, "percent_with_a_gap": 50.0}, "partly_crystallised": false, "strongest_bragg_peak_of_the_cations": 0.16, "mean_atom_of_the_channel_faces": {"bonds_to_insulator_anions": 1.938, "bonds_to_insulator_cations": 0.062, "bonds_along_the_face": 0.0, "share_with_under_four_bonds": 0.062}, "largest_force_left_ev_angstrom": 0.04, "quench_ps": 14.1, "structure_from_learned_potential": {"lattice_angstrom": [[10.88, 0.0, 0.0], [0.0, 10.88, 0.0], [0.0, 0.0, 30.541]], "sites_fractional": [["Si", 0.9406, 0.9507, 0.4583], ["Si", 0.2417, 0.2776, 0.4464], ["Si", 0.0358, 0.53, 0.4493], ["Si", 0.2543, 0.7193, 0.4465], ["Si", 0.5026, 0.0324, 0.4384], ["Si", 0.7212, 0.2064, 0.4527], ["Si", 0.539, 0.5255, 0.4451], ["Si", 0.7412, 0.744, 0.4384], ["Si", 0.1152, 0.3837, 0.3988], ["Si", 0.3732, 0.1548, 0.3975], ["Si", 0.1224, 0.8729, 0.411], ["Si", 0.3872, 0.6172, 0.399], ["Si", 0.634, 0.3662, 0.4043], ["Si", 0.8702, 0.1107, 0.4045], ["Si", 0.6092, 0.8737, 0.3984], ["Si", 0.8852, 0.626, 0.4012], ["Si", 0.9929, 0.2442, 0.3583], ["Si", 0.2473, 0.0035, 0.3608], ["Si", 0.0074, 0.7554, 0.358], ["Si", 0.2511, 0.4986, 0.356], ["Si", 0.5071, 0.2615, 0.3544], ["Si", 0.7464, 0.9967, 0.3567], ["Si", 0.4958, 0.7482, 0.3534], ["Si", 0.7554, 0.4966, 0.3584], ["Si", 0.125, 0.125, 0.3117], ["Si", 0.375, 0.375, 0.3117], ["Si", 0.125, 0.625, 0.3117], ["Si", 0.375, 0.875, 0.3117], ["Si", 0.625, 0.125, 0.3117], ["Si", 0.875, 0.375, 0.3117], ["Si", 0.625, 0.625, 0.3117], ["Si", 0.875, 0.875, 0.3117], ["Si", 0.0, 0.0, 0.2672], ["Si", 0.25, 0.25, 0.2672], ["Si", 0.0, 0.5, 0.2672], ["Si", 0.25, 0.75, 0.2672], ["Si", 0.5, 0.0, 0.2672], ["Si", 0.75, 0.25, 0.2672], ["Si", 0.5, 0.5, 0.2672], ["Si", 0.75, 0.75, 0.2672], ["Si", 0.125, 0.375, 0.2226], ["Si", 0.375, 0.125, 0.2226], ["Si", 0.125, 0.875, 0.2226], ["Si", 0.375, 0.625, 0.2226], ["Si", 0.625, 0.375, 0.2226], ["Si", 0.875, 0.125, 0.2226], ["Si", 0.625, 0.875, 0.2226], ["Si", 0.875, 0.625, 0.2226], ["Si", 0.0, 0.25, 0.1781], ["Si", 0.25, 0.0, 0.1781], ["Si", 0.0, 0.75, 0.1781], ["Si", 0.25, 0.5, 0.1781], ["Si", 0.5, 0.25, 0.1781], ["Si", 0.75, 0.0, 0.1781], ["Si", 0.5, 0.75, 0.1781], ["Si", 0.75, 0.5, 0.1781], ["Si", 0.125, 0.125, 0.1336], ["Si", 0.375, 0.375, 0.1336], ["Si", 0.125, 0.625, 0.1336], ["Si", 0.375, 0.875, 0.1336], ["Si", 0.625, 0.125, 0.1336], ["Si", 0.875, 0.375, 0.1336], ["Si", 0.625, 0.625, 0.1336], ["Si", 0.875, 0.875, 0.1336], ["Si", 0.0031, 0.996, 0.0867], ["Si", 0.2566, 0.2486, 0.0878], ["Si", 0.9957, 0.5037, 0.0882], ["Si", 0.2484, 0.7533, 0.0876], ["Si", 0.5046, 0.9944, 0.0895], ["Si", 0.7483, 0.2524, 0.0864], ["Si", 0.4968, 0.4959, 0.0874], ["Si", 0.7529, 0.7509, 0.0872], ["Si", 0.127, 0.3811, 0.046], ["Si", 0.3875, 0.1172, 0.0442], ["Si", 0.1298, 0.8738, 0.0379], ["Si", 0.3706, 0.6247, 0.0438], ["Si", 0.6164, 0.3716, 0.0395], ["Si", 0.8744, 0.1213, 0.0427], ["Si", 0.6268, 0.8748, 0.0422], ["Si", 0.8719, 0.6248, 0.0401], ["Si", 0.0265, 0.2319, 0.0047], ["Si", 0.2463, 0.0258, 0.9948], ["Si", 0.0187, 0.7282, 0.9937], ["Si", 0.2302, 0.5189, 0.9978], ["Si", 0.5274, 0.2085, 0.9935], ["Si", 0.7362, 0.0146, 0.9955], ["Si", 0.5113, 0.7314, 0.0002], ["Si", 0.7148, 0.5239, 0.9969], ["O", 0.9733, 0.552, 0.6466], ["Be", 0.7321, 0.5827, 0.8519], ["Be", 0.7205, 0.4627, 0.5979], ["N", 0.6144, 0.6308, 0.9776], ["Lu", 0.7776, 0.4646, 0.5048], ["Be", 0.3903, 0.7165, 0.8197], ["Be", 0.1057, 0.7661, 0.726], ["N", 0.3716, 0.0514, 0.6075], ["N", 0.118, 0.187, 0.8776], ["O", 0.6126, 0.4959, 0.5557], ["Be", 0.2095, 0.2683, 0.8472], ["N", 0.4115, 0.3416, 0.5743], ["O", 0.4751, 0.5769, 0.7322], ["N", 0.2825, 0.3677, 0.4891], ["Lu", 0.782, 0.0376, 0.7812], ["Be", 0.1889, 0.3452, 0.7537], ["O", 0.3725, 0.9848, 0.4665], ["N", 0.7907, 0.2716, 0.4963], ["N", 0.3211, 0.3292, 0.8723], ["O", 0.3256, 0.587, 0.8141], ["Be", 0.6744, 0.6558, 0.6686], ["O", 0.8079, 0.9537, 0.952], ["Be", 0.2901, 0.7419, 0.6658], ["O", 0.2012, 0.5332, 0.5539], ["Lu", 0.5171, 0.9473, 0.8201], ["Be", 0.3975, 0.8917, 0.5028], ["Lu", 0.443, 0.2419, 0.8267], ["Be", 0.5732, 0.5071, 0.8199], ["O", 0.8956, 0.8201, 0.6476], ["O", 0.9768, 0.4544, 0.4914], ["N", 0.8216, 0.85, 0.4678], ["O", 0.1225, 0.6165, 0.9775], ["N", 0.1426, 0.7645, 0.6696], ["O", 0.8729, 0.2156, 0.8854], ["Lu", 0.5648, 0.1273, 0.7212], ["O", 0.6434, 0.7708, 0.6421], ["Lu", 0.3468, 0.5131, 0.6035], ["O", 0.3961, 0.6983, 0.5774], ["O", 0.6546, 0.3239, 0.6067], ["Lu", 0.5006, 0.7769, 0.7253], ["O", 0.787, 0.4498, 0.8646], ["O", 0.0599, 0.3725, 0.7289], ["Be", 0.3844, 0.5046, 0.7712], ["O", 0.4149, 0.8065, 0.7835], ["Be", 0.9929, 0.1624, 0.9081], ["N", 0.1582, 0.6134, 0.4725], ["Lu", 0.2399, 0.2629, 0.9334], ["N", 0.8074, 0.2902, 0.7863], ["Be", 0.821, 0.4362, 0.8116], ["O", 0.2832, 0.4556, 0.953], ["O", 0.4992, 0.4133, 0.79], ["Be", 0.2229, 0.4944, 0.5039], ["O", 0.3477, 0.1469, 0.526], ["N", 0.1875, 0.2557, 0.7952], ["Lu", 0.9911, 0.9486, 0.5758], ["O", 0.1938, 0.9416, 0.8602], ["O", 0.7482, 0.7054, 0.8771], ["Lu", 0.6506, 0.4802, 0.7385], ["Lu", 0.5383, 0.6589, 0.5263], ["Be", 0.9918, 0.487, 0.7531], ["O", 0.4622, 0.4086, 0.6617], ["O", 0.4481, 0.7786, 0.8629], ["N", 0.9939, 0.7805, 0.9414], ["O", 0.7738, 0.4507, 0.9558], ["N", 0.557, 0.5227, 0.8731], ["Be", 0.1457, 0.0382, 0.8952], ["Lu", 0.3525, 0.5142, 0.8853], ["O", 0.7407, 0.9711, 0.8476], ["O", 0.8408, 0.5027, 0.5703], ["Be", 0.4214, 0.0911, 0.9237], ["O", 0.1459, 0.1412, 0.996], ["O", 0.6632, 0.3036, 0.695], ["Be", 0.6901, 0.2511, 0.8129], ["O", 0.8703, 0.8792, 0.7483], ["Lu", 0.7405, 0.1539, 0.6308], ["Lu", 0.9137, 0.4091, 0.9149], ["Be", 0.9978, 0.9421, 0.7596], ["O", 0.3808, 0.1216, 0.6907], ["Be", 0.5513, 0.3708, 0.5731], ["Be", 0.3948, 0.5006, 0.6975], ["Lu", 0.2053, 0.9586, 0.6832], ["Lu", 0.7241, 0.9638, 0.5205], ["O", 0.8555, 0.4866, 0.7215], ["N", 0.6223, 0.0902, 0.4683], ["Be", 0.6521, 0.4073, 0.878], ["O", 0.9789, 0.0627, 0.7894], ["N", 0.385, 0.8598, 0.671], ["Lu", 0.1888, 0.7343, 0.5464], ["Lu", 0.3053, 0.844, 0.9062], ["Be", 0.3486, 0.2916, 0.53], ["Be", 0.8527, 0.5225, 0.6715], ["Lu", 0.1397, 0.5365, 0.6889], ["Lu", 0.0365, 0.4596, 0.5867], ["O", 0.4991, 0.0568, 0.883], ["Be", 0.4329, 0.0224, 0.6572], ["O", 0.9198, 0.2277, 0.6468], ["O", 0.6764, 0.7776, 0.5513], ["N", 0.7138, 0.5265, 0.6484], ["O", 0.0308, 0.5471, 0.8925], ["O", 0.3248, 0.6033, 0.6676], ["Lu", 0.9866, 0.2181, 0.5044], ["N", 0.0539, 0.6335, 0.7472], ["N", 0.9476, 0.0194, 0.5089], ["Lu", 0.0987, 0.6141, 0.8279], ["N", 0.6422, 0.1197, 0.9711], ["O", 0.6123, 0.9373, 0.7476], ["O", 0.0295, 0.2644, 0.5701], ["O", 0.1926, 0.9309, 0.5561], ["N", 0.0103, 0.7444, 0.5788], ["Lu", 0.8818, 0.8383, 0.8768], ["Lu", 0.3417, 0.2528, 0.6349], ["O", 0.9662, 0.4701, 0.8047], ["N", 0.7099, 0.557, 0.7991], ["Be", 0.0235, 0.7532, 0.6368], ["O", 0.7957, 0.0202, 0.5851], ["Lu", 0.8582, 0.6862, 0.7674], ["Lu", 0.4954, 0.8534, 0.607], ["N", 0.1325, 0.9092, 0.7452], ["Lu", 0.1962, 0.0374, 0.7998], ["O", 0.1962, 0.4003, 0.6327], ["N", 0.6561, 0.6273, 0.4654], ["Lu", 0.8724, 0.2783, 0.7151], ["O", 0.4382, 0.2212, 0.9492], ["O", 0.5883, 0.028, 0.6561], ["Lu", 0.8135, 0.6995, 0.5961], ["O", 0.6981, 0.697, 0.7167], ["Lu", 0.5835, 0.6933, 0.9101], ["O", 0.2156, 0.6744, 0.8926], ["Lu", 0.6963, 0.1129, 0.8993], ["Be", 0.414, 0.058, 0.5572], ["O", 0.3865, 0.0704, 0.7966], ["Be", 0.2309, 0.023, 0.5916], ["O", 0.3439, 0.7621, 0.4914], ["O", 0.9604, 0.7498, 0.8248], ["O", 0.1145, 0.074, 0.6206], ["O", 0.4453, 0.7876, 0.9552], ["Lu", 0.7546, 0.8938, 0.6886], ["Be", 0.9525, 0.9252, 0.9487], ["Be", 0.0258, 0.1955, 0.6152], ["N", 0.2835, 0.0322, 0.9389], ["O", 0.0103, 0.0179, 0.9177], ["O", 0.7791, 0.0931, 0.7078], ["O", 0.014, 0.2721, 0.9525], ["Be", 0.0914, 0.6522, 0.9207], ["O", 0.4862, 0.9374, 0.539], ["O", 0.2912, 0.4405, 0.7345], ["Lu", 0.9887, 0.245, 0.8201], ["Be", 0.6113, 0.3883, 0.6552], ["Be", 0.2823, 0.0865, 0.488], ["O", 0.1679, 0.1537, 0.4679], ["O", 0.6293, 0.2746, 0.8601], ["O", 0.6109, 0.1481, 0.7913]]}, "structure_after_r2scan": {"lattice_angstrom": [[10.88, 0.0, 0.0], [0.0, 10.88, 0.0], [0.0, 0.0, 30.541]], "sites_fractional": [["Si", 0.9312, 0.952, 0.4605], ["Si", 0.236, 0.2745, 0.4497], ["Si", 0.03, 0.53, 0.4513], ["Si", 0.2524, 0.7143, 0.4493], ["Si", 0.4991, 0.0314, 0.4406], ["Si", 0.7142, 0.2071, 0.4561], ["Si", 0.5342, 0.5212, 0.4511], ["Si", 0.7369, 0.7412, 0.4408], ["Si", 0.1136, 0.3829, 0.4008], ["Si", 0.3708, 0.1555, 0.3993], ["Si", 0.1228, 0.8722, 0.4104], ["Si", 0.3882, 0.6131, 0.4003], ["Si", 0.6298, 0.3702, 0.4043], ["Si", 0.8642, 0.1126, 0.4041], ["Si", 0.6056, 0.8727, 0.4001], ["Si", 0.8825, 0.6268, 0.402], ["Si", 0.9922, 0.2447, 0.3588], ["Si", 0.2478, 0.004, 0.3611], ["Si", 0.0059, 0.7543, 0.3584], ["Si", 0.25, 0.4977, 0.357], ["Si", 0.506, 0.2593, 0.3552], ["Si", 0.7429, 0.9938, 0.3574], ["Si", 0.4941, 0.7466, 0.3545], ["Si", 0.7553, 0.4962, 0.3589], ["Si", 0.125, 0.125, 0.3117], ["Si", 0.375, 0.375, 0.3117], ["Si", 0.125, 0.625, 0.3117], ["Si", 0.375, 0.875, 0.3117], ["Si", 0.625, 0.125, 0.3117], ["Si", 0.875, 0.375, 0.3117], ["Si", 0.625, 0.625, 0.3117], ["Si", 0.875, 0.875, 0.3117], ["Si", 0.0, 0.0, 0.2672], ["Si", 0.25, 0.25, 0.2672], ["Si", 0.0, 0.5, 0.2672], ["Si", 0.25, 0.75, 0.2672], ["Si", 0.5, 0.0, 0.2672], ["Si", 0.75, 0.25, 0.2672], ["Si", 0.5, 0.5, 0.2672], ["Si", 0.75, 0.75, 0.2672], ["Si", 0.125, 0.375, 0.2226], ["Si", 0.375, 0.125, 0.2226], ["Si", 0.125, 0.875, 0.2226], ["Si", 0.375, 0.625, 0.2226], ["Si", 0.625, 0.375, 0.2226], ["Si", 0.875, 0.125, 0.2226], ["Si", 0.625, 0.875, 0.2226], ["Si", 0.875, 0.625, 0.2226], ["Si", 0.0, 0.25, 0.1781], ["Si", 0.25, 0.0, 0.1781], ["Si", 0.0, 0.75, 0.1781], ["Si", 0.25, 0.5, 0.1781], ["Si", 0.5, 0.25, 0.1781], ["Si", 0.75, 0.0, 0.1781], ["Si", 0.5, 0.75, 0.1781], ["Si", 0.75, 0.5, 0.1781], ["Si", 0.125, 0.125, 0.1336], ["Si", 0.375, 0.375, 0.1336], ["Si", 0.125, 0.625, 0.1336], ["Si", 0.375, 0.875, 0.1336], ["Si", 0.625, 0.125, 0.1336], ["Si", 0.875, 0.375, 0.1336], ["Si", 0.625, 0.625, 0.1336], ["Si", 0.875, 0.875, 0.1336], ["Si", 0.0035, 0.9957, 0.0875], ["Si", 0.2569, 0.2482, 0.0886], ["Si", 0.996, 0.5044, 0.089], ["Si", 0.2486, 0.7527, 0.0882], ["Si", 0.5058, 0.994, 0.0901], ["Si", 0.7475, 0.2525, 0.0873], ["Si", 0.4981, 0.4951, 0.0879], ["Si", 0.7532, 0.7504, 0.0878], ["Si", 0.1282, 0.3818, 0.0474], ["Si", 0.3881, 0.1178, 0.0454], ["Si", 0.1298, 0.8738, 0.0386], ["Si", 0.372, 0.6251, 0.0451], ["Si", 0.6175, 0.3711, 0.0399], ["Si", 0.8739, 0.1213, 0.0446], ["Si", 0.6283, 0.8749, 0.0428], ["Si", 0.8729, 0.6247, 0.041], ["Si", 0.027, 0.2308, 0.0077], ["Si", 0.2474, 0.0266, 0.9965], ["Si", 0.019, 0.7278, 0.9945], ["Si", 0.2313, 0.5201, 0.9997], ["Si", 0.5275, 0.2081, 0.9951], ["Si", 0.7388, 0.015, 0.997], ["Si", 0.5133, 0.7316, 0.0017], ["Si", 0.7181, 0.5235, 0.9986], ["O", 0.9706, 0.5303, 0.6495], ["Be", 0.7335, 0.5777, 0.8541], ["Be", 0.7138, 0.4617, 0.6017], ["N", 0.6175, 0.6312, 0.9803], ["Lu", 0.7731, 0.4667, 0.5079], ["Be", 0.3892, 0.7164, 0.8216], ["Be", 0.1023, 0.7605, 0.726], ["N", 0.3705, 0.0445, 0.6093], ["N", 0.1177, 0.1936, 0.8818], ["O", 0.6061, 0.4943, 0.5613], ["Be", 0.2111, 0.2659, 0.8497], ["N", 0.4071, 0.3346, 0.5773], ["O", 0.469, 0.5743, 0.7352], ["N", 0.2634, 0.3615, 0.4947], ["Lu", 0.7847, 0.0383, 0.7833], ["Be", 0.1892, 0.3389, 0.7565], ["O", 0.3708, 0.9818, 0.4685], ["N", 0.7881, 0.2748, 0.4975], ["N", 0.3226, 0.3298, 0.8745], ["O", 0.3267, 0.5861, 0.8161], ["Be", 0.6717, 0.6529, 0.6719], ["O", 0.8133, 0.9576, 0.9537], ["Be", 0.2875, 0.7347, 0.6667], ["O", 0.1894, 0.5326, 0.5576], ["Lu", 0.52, 0.9465, 0.8212], ["Be", 0.3944, 0.8879, 0.5046], ["Lu", 0.4453, 0.2389, 0.8293], ["Be", 0.5759, 0.5022, 0.8222], ["O", 0.888, 0.7975, 0.6562], ["O", 0.9721, 0.4558, 0.4942], ["N", 0.8157, 0.8494, 0.4702], ["O", 0.1236, 0.617, 0.98], ["N", 0.1401, 0.757, 0.6702], ["O", 0.8722, 0.2086, 0.8886], ["Lu", 0.5463, 0.1176, 0.7276], ["O", 0.6391, 0.7671, 0.6453], ["Lu", 0.341, 0.5076, 0.6052], ["O", 0.3879, 0.6947, 0.5801], ["O", 0.6502, 0.3196, 0.6107], ["Lu", 0.4937, 0.7732, 0.7275], ["O", 0.7898, 0.4452, 0.8666], ["O", 0.0591, 0.365, 0.7324], ["Be", 0.3834, 0.5008, 0.7737], ["O", 0.4073, 0.8093, 0.7858], ["Be", 0.9937, 0.159, 0.9106], ["N", 0.1522, 0.613, 0.4749], ["Lu", 0.2391, 0.2661, 0.9361], ["N", 0.8123, 0.2799, 0.7902], ["Be", 0.8234, 0.4293, 0.8138], ["O", 0.2854, 0.4584, 0.955], ["O", 0.4986, 0.41, 0.7928], ["Be", 0.2094, 0.4922, 0.5076], ["O", 0.3434, 0.1421, 0.528], ["N", 0.1909, 0.2464, 0.7977], ["Lu", 0.9899, 0.9581, 0.5745], ["O", 0.2111, 0.9543, 0.8595], ["O", 0.7536, 0.7001, 0.8793], ["Lu", 0.6463, 0.4792, 0.7396], ["Lu", 0.5325, 0.6534, 0.5293], ["Be", 0.9916, 0.4808, 0.7555], ["O", 0.4576, 0.4009, 0.6653], ["O", 0.4528, 0.7754, 0.8643], ["N", 0.9936, 0.778, 0.9423], ["O", 0.7784, 0.4516, 0.9575], ["N", 0.5616, 0.5207, 0.8756], ["Be", 0.1515, 0.0435, 0.895], ["Lu", 0.355, 0.5144, 0.8869], ["O", 0.7367, 0.9656, 0.8501], ["O", 0.8355, 0.501, 0.5739], ["Be", 0.4203, 0.0943, 0.9253], ["O", 0.1475, 0.1417, 0.9994], ["O", 0.6585, 0.2974, 0.6992], ["Be", 0.6927, 0.2467, 0.8165], ["O", 0.8682, 0.8737, 0.7528], ["Lu", 0.7347, 0.1487, 0.6363], ["Lu", 0.9173, 0.4064, 0.9163], ["Be", 0.9972, 0.9335, 0.764], ["O", 0.3674, 0.1119, 0.693], ["Be", 0.5475, 0.3654, 0.5765], ["Be", 0.3906, 0.4948, 0.7001], ["Lu", 0.2027, 0.9525, 0.6825], ["Lu", 0.7167, 0.9589, 0.5243], ["O", 0.8535, 0.4826, 0.7249], ["N", 0.6178, 0.09, 0.4712], ["Be", 0.6561, 0.4044, 0.8808], ["O", 0.9824, 0.052, 0.7948], ["N", 0.3817, 0.853, 0.6728], ["Lu", 0.1811, 0.7336, 0.5491], ["Lu", 0.311, 0.8467, 0.907], ["Be", 0.3408, 0.2864, 0.5331], ["Be", 0.8493, 0.5152, 0.6744], ["Lu", 0.136, 0.5291, 0.6906], ["Lu", 0.0298, 0.4456, 0.5897], ["O", 0.4936, 0.0608, 0.8832], ["Be", 0.4291, 0.0171, 0.6593], ["O", 0.9175, 0.2218, 0.6499], ["O", 0.6707, 0.775, 0.5545], ["N", 0.7088, 0.5214, 0.6529], ["O", 0.0369, 0.5436, 0.8944], ["O", 0.3208, 0.5955, 0.6696], ["Lu", 0.9856, 0.2224, 0.5045], ["N", 0.0541, 0.6277, 0.749], ["N", 0.9388, 0.0248, 0.5095], ["Lu", 0.0996, 0.6092, 0.8283], ["N", 0.6408, 0.1171, 0.9733], ["O", 0.6099, 0.9316, 0.7515], ["O", 0.0208, 0.252, 0.5718], ["O", 0.1913, 0.9331, 0.5554], ["N", 0.0028, 0.758, 0.5825], ["Lu", 0.8833, 0.8367, 0.8773], ["Lu", 0.3363, 0.2465, 0.638], ["O", 0.9681, 0.4649, 0.8071], ["N", 0.7113, 0.5504, 0.8014], ["Be", 0.0187, 0.7593, 0.639], ["O", 0.7904, 0.0134, 0.589], ["Lu", 0.8582, 0.6791, 0.7689], ["Lu", 0.4919, 0.8477, 0.609], ["N", 0.1295, 0.9045, 0.7452], ["Lu", 0.2075, 0.0338, 0.7963], ["O", 0.1913, 0.3901, 0.6348], ["N", 0.6554, 0.6268, 0.4689], ["Lu", 0.869, 0.2752, 0.7181], ["O", 0.4382, 0.2239, 0.9512], ["O", 0.5815, 0.0262, 0.6617], ["Lu", 0.8091, 0.6999, 0.5993], ["O", 0.6916, 0.6928, 0.7205], ["Lu", 0.5882, 0.6913, 0.9117], ["O", 0.2174, 0.6795, 0.8942], ["Lu", 0.6978, 0.1094, 0.9008], ["Be", 0.4124, 0.0539, 0.5588], ["O", 0.3992, 0.0741, 0.7896], ["Be", 0.2303, 0.0218, 0.5923], ["O", 0.3386, 0.7591, 0.4939], ["O", 0.9638, 0.7457, 0.8264], ["O", 0.1142, 0.0706, 0.6228], ["O", 0.4484, 0.7871, 0.9565], ["Lu", 0.7506, 0.8883, 0.693], ["Be", 0.957, 0.9241, 0.9488], ["Be", 0.0221, 0.1891, 0.6182], ["N", 0.285, 0.0334, 0.9413], ["O", 0.0171, 0.0136, 0.9176], ["O", 0.781, 0.0871, 0.7106], ["O", 0.011, 0.2691, 0.9559], ["Be", 0.0938, 0.6529, 0.9211], ["O", 0.484, 0.933, 0.5406], ["O", 0.2895, 0.4345, 0.7377], ["Lu", 0.9926, 0.236, 0.8228], ["Be", 0.6062, 0.3805, 0.6589], ["Be", 0.2771, 0.0806, 0.4903], ["O", 0.1639, 0.1474, 0.4694], ["O", 0.6304, 0.2729, 0.8632], ["O", 0.6152, 0.1432, 0.7959]]}, "definitions": "The barrier for holes is the channel's valence edge less the insulator's, and that for electrons is the insulator's conduction edge less the channel's. By our own rule, the glass's valence edge passes over one filled level for every 20 anions, which in oxides usually puts it 0.2 to 0.7 eV under the highest, and with nitrogen can put it further. Its conduction edge passes over up to as many empty levels that are spread over fewer than ten atoms.", "run_times": ["r²SCAN and HSE06 on the channel's crystal in our DFT code (8 atoms): 26 s on 16 vCPUs (Intel Xeon).", "melt, quench and vibrations of the glass with PET-MAD, 6 runs (121 atoms): 2,492 to 4,053 s each on 4 vCPUs (AMD EPYC).", "r²SCAN relaxation of the glass in our DFT code, 6 runs (121 atoms): 238 to 1,007 s each on 16 vCPUs (AMD EPYC, Intel Xeon).", "levels of the glass in our DFT code, once with HSE06 and twice with dielectric-dependent PBE0, 6 runs (121 atoms): 530 to 794 s each on 16 vCPUs (AMD EPYC, Intel Xeon).", "melt and quench of the insulator on the channel with PET-MAD, 10 runs (240 atoms): 681 to 1,576 s each on 16 vCPUs (AMD EPYC, Intel Xeon).", "r²SCAN relaxation of the stack in our DFT code, 10 runs (240 atoms): 135 to 484 s each on 16 vCPUs (AMD EPYC, Intel Xeon)."]}